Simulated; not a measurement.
{"formula": "Cr5GeB2", "space_group": "I4/mcm", "property": "altermagnetism and spin splitting", "method": {"name": "r²SCAN", "program": "dft", "known_error": "Its classing of a given order agreed with a second analysis for all 137 antiferromagnets in our tests, so it is as sure as the calculated order and structure."}, "notes": ["The remaining notes are on the crystal's structure and ground state.", "r²SCAN puts the magnetic metals Cr, Fe and Co too low in energy beside many of their compounds, so one that has been made can seem unstable, most of all where that element is among its competing phases.", "r²SCAN can give a metal moments that are too large, or that the real one lacks, and can choose the wrong order."], "values": {"is_altermagnet": false, "largest_spin_moment_within_a_sphere_μB": 1.88, "best_other_order_less_best_altermagnet_meV_per_magnetic_atom": -74}, "structure": {"cell": {"a": 5.741, "c": 10.626}, "sites": [["Cr", "4c", 0, 0, 0], ["Cr", "16l", 0.1686, 0.6686, 0.1324], ["Ge", "4a", 0, 0, 0.25], ["B", "8h", 0.3821, 0.8821, 0]], "relaxed_in": "r²SCAN", "starting_structure": "a calculated one, made by putting other elements into a structure from the Materials Project or the Crystallography Open Database and relaxing it with the learned potential PET-OMat"}, "ground_state": {"method": "r²SCAN", "program": "dft", "energy_above_hull_meV_per_atom": 39, "magnetic_order": "antiferromagnetic"}, "notes_on_the_results": {"notes": ["In the calculated order, spins are opposed in all of the Cr1–Cr2 pairs at 2.56 Å and in none of the Cr2–Cr2 pairs at 2.74 Å. An element's sites are numbered as they come in the structure. The real crystal's pattern can be another.", "It isn't an altermagnet, since a translation takes one spin's atoms to the other's, which makes the two spins' bands the same at every k-point. Of the orders that were searched, the best altermagnet lies 74 meV per Cr higher. That compares the best order of each sort on the structure and k-points of the search's rougher runs, and so leaves out what each gains by relaxing."]}}